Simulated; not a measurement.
{"reaction": "Si(NMe2)4 + HF → SiF(NMe2)3 + HNMe2", "what": "Exchange of NMe2 in tetrakis(dimethylamino)silane with HF, in the gas", "ligands": {"NMe2": "dimethylamido"}, "about": "Each species is calculated as one uncharged molecule in vacuum, in its lowest form found, whatever its form in a real solid, liquid or vapour. Molecules are chosen to fill series, and some have never been made.", "series": ["Exchange of NMe2 in M(NMe2)4 with HF, in the gas", "Exchange of X in Si(NMe2)3X with HF, in the gas", "Exchange of X in SiX4 with HF, in the gas", "Exchange of NMe2 in Si(NMe2)3Z with HF, in the gas", "Exchange of NMe2 in Si(NMe2)Z3 with HF, in the gas", "Exchange of NMe2 in Si(NMe2)4 with a co-reactant, in the gas"], "method": {"program": "The DFT code, in Gaussian basis sets, with all electrons and scalar relativity (X2C).", "structures": "Shapes, conformers and spins were searched with the learned potential OrbMol-v2. The lowest few of each spin were then relaxed in PBE0-D3(BJ), which also gave the harmonic vibrations. That used x2c-TZVPPall on C and H, and the energies' basis on other atoms.", "energies": "Single points on those structures, each with a search for lower electronic states, in x2c-TZVPPall (quadruple zeta from K on) with added diffuse functions, and with no counterpoise correction. Open shells are unrestricted, and so is a singlet where that lowers it. Each species has the spin that is lowest in ωB97M-V, which is the main method. ωB97M(2) is a double hybrid.", "CCSD(T)": "On restricted Hartree–Fock orbitals, in x2c-TZVPPall, plus MP2's change on going to x2c-QZVPPall with added diffuse functions. Hf to Hg instead have cc-pwCVTZ-PP and cc-pwCVQZ-PP, with core potentials. The valence is correlated, with any shells just under it, and the rest is frozen. It isn't extrapolated to a complete basis.", "thermal_terms": "An ideal gas at 1 bar, of rigid rotors with PBE0-D3(BJ)'s unscaled harmonic vibrations. The entropy of modes under about 100 cm⁻¹ is damped by Grimme's formula. Only one conformer counts, so entropies and free energies of floppy molecules are rough. All the methods share these terms, and the spin–orbit shift.", "charges_and_bond_orders": "Intrinsic charges and spin populations come from the DFT code's own form of intrinsic atomic orbitals, and bond orders are Wiberg–Mayer indices in similar orbitals.", "spin_orbit_coupling": "Only degenerate radicals' first-order lowering is counted, from their PBE0 orbitals, or for a free atom from the DFT code's built-in PBE atom."}, "check_against_measurements": "This reaction counts as unchecked, as the check had too few cases like it. On 30 measured exchange enthalpies (nearly all the mean, per ligand, of replacing all of a centre's halides, methyls or hydrides with HF or water), ωB97M-V is off by a mean of 5 kJ/mol (11%), and passes the marks that were set beforehand.", "check_of_the_search": "Of 139 random reactions that were searched again, with 2.5 times the effort and other random starts, 0 of 263 species and 2 of 32 saddles came out over 4 kJ/mol lower. The largest fall in a barrier was 41 kJ/mol (13%). The reaction enthalpies moved by a mean of 0.1 kJ/mol (0.04%). That leaves out 1 whose repeat hadn't ended.", "products_less_reactants": {"enthalpy_at_298_K_kJ_per_mol": {"ωB97M-V": -90.3, "PBE0-D3(BJ)": -86.7, "r²SCAN-D4": -97.4, "ωB97M(2)": -89.6, "CCSD(T)": -89.3}, "agreement": "The 5 values agree on its sign. They span 11 kJ/mol, or 12% of ωB97M-V's.", "its_parts_kJ_per_mol": {"ωB97M-V electronic energy": -95.0, "spin–orbit shift": 0.0, "PBE0-D3(BJ) zero-point energy": 7.2, "heating to 298 K": -2.5}, "PBE0-D3(BJ)_entropy_at_298_K_J_per_mol_K": 54, "ωB97M-V_Gibbs_energy_at_1_bar_kJ_per_mol": {"298 K": -106, "500 K": -116, "700 K": -125}, "D3(BJ)_dispersion's_part_of_PBE0's_value_kJ_per_mol": 20.3}, "barrier": {"path": "One step, in the reactant's spin, in which one molecule of the co-reactant binds to the centre, and passes a hydrogen to the leaving ligand's donor atom. No other mechanism was searched, and one may be faster. Any complex of the two reactants isn't calculated here. Where a Lewis acid meets a base such as NH3 or H2O, the barrier from their complex can be higher by 100 kJ/mol or more.", "search": "It's the lowest found in 40 tries with the learned potential OrbMol-v2, refined in PBE0-D3(BJ). Only the potential's own saddle, which lies close by, was followed downhill to both sides.", "check_against_measurements": "This kind of step is unchecked, as the check had no such case. A check on 9 measured activation energies (of β-hydride elimination from alkyls of B, Al and Ga, and of the decay of SiH4, Si2H6 and GeH4) missed its marks, as only 5 gave a saddle in PBE0. With ωB97M-V added for such saddles, 9 of the same cases give one, and ωB97M-V is off by a mean of 10 kJ/mol (6.3%), and most on Si2H6, whose saddle lies under its products. Its changes between like molecules are 83% off, and too few are clear for a verdict.", "from_the_separate_reactants_to_the_saddle_without_tunnelling": {"enthalpy_at_298_K_kJ_per_mol": {"ωB97M-V": 29.3, "PBE0-D3(BJ)": 33.3, "r²SCAN-D4": 22.3, "ωB97M(2)": 30.5, "CCSD(T)": 35.8}, "agreement": "The 5 values agree on its sign. They span 14 kJ/mol, or 46% of ωB97M-V's.", "its_parts_kJ_per_mol": {"ωB97M-V electronic energy": 22.1, "spin–orbit shift": 0.0, "PBE0-D3(BJ) zero-point energy": 14.5, "heating to 298 K": -7.3}, "PBE0-D3(BJ)_entropy_at_298_K_J_per_mol_K": -152, "ωB97M-V_Gibbs_energy_at_1_bar_kJ_per_mol": {"298 K": 75, "500 K": 105, "700 K": 136}, "D3(BJ)_dispersion's_part_of_PBE0's_value_kJ_per_mol": -10.2}, "saddle_in_PBE0-D3(BJ)": {"imaginary_wavenumber_cm⁻¹": 224, "breaking": [{"bond": "F–H", "length_Å": 1.402, "order": 0.18}, {"bond": "Si–N", "length_Å": 1.915, "order": 0.53}], "forming": [{"bond": "N–H", "length_Å": 1.08, "order": 0.64}, {"bond": "Si–F", "length_Å": 2.26, "order": 0.18}], "moving_hydrogen's_intrinsic_charge_e": 0.36, "centre's_intrinsic_charge_e": 1.49, "atoms_Å": "Si 0.000 0.000 0.000; C -1.826 -0.477 2.060; N -0.787 0.366 1.519; C -0.835 1.668 2.126; H -1.668 -0.658 3.132; H -1.850 -1.436 1.548; H -2.820 -0.014 1.959; H -1.818 2.149 2.000; H -0.098 2.343 1.700; H -0.650 1.610 3.208; C -0.706 0.800 -2.657; N -0.951 0.720 -1.232; C -2.274 1.224 -0.932; H -1.457 0.219 -3.210; H -0.796 1.840 -2.998; H 0.282 0.425 -2.895; H -3.041 0.657 -1.477; H -2.500 1.158 0.128; H -2.369 2.274 -1.239; C 2.323 0.752 1.562; N 1.620 0.975 0.301; C 1.684 2.366 -0.159; H 1.804 1.238 2.387; H 3.338 1.149 1.494; H 2.376 -0.316 1.764; H 1.110 2.462 -1.078; H 2.724 2.637 -0.354; H 1.283 3.052 0.586; C 0.110 -2.552 -1.030; N 0.114 -1.703 0.137; C 0.597 -2.380 1.310; H -0.503 -3.441 -0.835; H 1.118 -2.876 -1.310; H -0.310 -2.026 -1.885; H 0.549 -1.728 2.182; H -0.010 -3.269 1.525; H 1.636 -2.723 1.189; F 1.550 -0.336 -1.610; H 2.030 0.397 -0.515"}}, "rates": {"method": "Transition-state theory for this one path, with no tunnelling or recrossing, for a free precursor molecule in 100 Pa of the co-reactant. It's capped where the step or its reverse would outrun the collisions of hard spheres 5 Å across. Where the two bind by over about 90 kJ/mol, most of the precursor can be held as their complex, and reacts more slowly than this. It's the forward rate alone, in the high-pressure limit, so a small molecule at a reactor's pressure can be far slower, and a surface far faster. The rates aren't checked against measurements, and an error of 10 kJ/mol changes one 8-fold at 300 °C. The methods share their entropies, whose error can be tenfold too, and isn't in the spread.", "200 °C": {"log10_of_the_rate_per_s": {"ωB97M-V": -1.2, "PBE0-D3(BJ)": -1.6, "r²SCAN-D4": -0.4, "ωB97M(2)": -1.3, "CCSD(T)": -1.9}, "spread_across_methods_in_powers_of_ten": 1.5, "in_ωB97M-V": {"set_by": "the saddle", "ΔH_kJ_per_mol": 27, "log10_of_the_prefactor_of_exp(−ΔH/RT)_per_s": 1.8}}, "300 °C": {"log10_of_the_rate_per_s": {"ωB97M-V": -0.6, "PBE0-D3(BJ)": -0.9, "r²SCAN-D4": 0.1, "ωB97M(2)": -0.7, "CCSD(T)": -1.2}, "spread_across_methods_in_powers_of_ten": 1.2, "in_ωB97M-V": {"set_by": "the saddle", "ΔH_kJ_per_mol": 27, "log10_of_the_prefactor_of_exp(−ΔH/RT)_per_s": 1.9}}, "400 °C": {"log10_of_the_rate_per_s": {"ωB97M-V": -0.1, "PBE0-D3(BJ)": -0.4, "r²SCAN-D4": 0.4, "ωB97M(2)": -0.2, "CCSD(T)": -0.6}, "spread_across_methods_in_powers_of_ten": 1.1, "in_ωB97M-V": {"set_by": "the saddle", "ΔH_kJ_per_mol": 26, "log10_of_the_prefactor_of_exp(−ΔH/RT)_per_s": 1.9}}}, "species": [{"species": "Si(NMe2)4", "name": "tetrakis(dimethylamino)silane", "formula": "C8H24N4Si", "spin": "singlet", "starts_relaxed": {"by the learned potential": 32, "by DFT, until clearly higher": 1}, "in_PBE0-D3(BJ)": {"bonds_to_the_centre": [{"ligand": "NMe2", "count": 4, "distances_Å": {"Si–N": 1.72}, "bond_order": 0.81, "relaxed_force_constant_N_per_m": 415, "ligand's_intrinsic_charge_e": -0.37}], "angles_degrees": {"N–Si–N": [104, 105, 112]}, "centre's_charge_e": {"intrinsic": 1.48, "Bader": 3.15}, "dipole_moment_D": 0.0, "highest_filled_level_eV": -5.83, "orbital_gap_eV": 5.56, "zero_point_energy_kJ_per_mol": 872.4, "entropy_at_298_K_J_per_mol_K": 561, "strongest_harmonic_infrared_bands_[cm⁻¹,km/mol]": [[1024, 586], [1240, 153], [1332, 280], [2972, 843], [3007, 400]], "atoms_Å": "Si 0.000 0.000 0.000; C -1.850 -1.029 1.787; N -0.995 0.062 1.402; C -1.257 1.271 2.139; H -1.769 -1.229 2.863; H -1.569 -1.940 1.259; H -2.910 -0.827 1.572; H -2.298 1.609 2.023; H -0.603 2.073 1.799; H -1.086 1.124 3.214; C -0.376 0.290 -2.747; N -0.830 0.545 -1.405; C -1.888 1.519 -1.343; H -1.187 -0.112 -3.369; H -0.014 1.203 -3.243; H 0.438 -0.435 -2.742; H -2.737 1.213 -1.968; H -2.251 1.626 -0.321; H -1.566 2.510 -1.694; C 2.005 0.993 1.662; N 1.346 1.000 0.383; C 2.079 1.722 -0.624; H 2.123 2.012 2.054; H 3.012 0.552 1.607; H 1.426 0.418 2.385; H 1.511 1.766 -1.553; H 3.053 1.261 -0.844; H 2.273 2.753 -0.303; C -0.372 -2.553 -1.054; N 0.478 -1.608 -0.380; C 1.659 -2.211 0.180; H -0.700 -3.365 -0.388; H 0.150 -3.024 -1.899; H -1.261 -2.056 -1.443; H 2.308 -1.451 0.614; H 1.422 -2.944 0.965; H 2.233 -2.738 -0.593"}}, {"species": "HF", "name": "hydrogen fluoride", "formula": "HF", "smiles": "F", "spin": "singlet"}, {"species": "SiF(NMe2)3", "name": "tris(dimethylamino)fluorosilane", "formula": "C6H18FN3Si", "spin": "singlet", "starts_relaxed": {"by the learned potential": 32, "by DFT, until clearly higher": 3}, "in_PBE0-D3(BJ)": {"bonds_to_the_centre": [{"ligand": "F", "count": 1, "distances_Å": {"Si–F": 1.608}, "bond_order": 0.62, "relaxed_force_constant_N_per_m": 464, "ligand's_intrinsic_charge_e": -0.57}, {"ligand": "NMe2", "count": 3, "distances_Å": {"Si–N": 1.701}, "bond_order": 0.84, "relaxed_force_constant_N_per_m": 456, "ligand's_intrinsic_charge_e": -0.36}], "angles_degrees": {"F–Si–N": [107], "N–Si–N": [112]}, "centre's_charge_e": {"intrinsic": 1.64, "Bader": 3.2}, "dipole_moment_D": 1.85, "highest_filled_level_eV": -6.4, "orbital_gap_eV": 6.12, "zero_point_energy_kJ_per_mol": 661.3, "entropy_at_298_K_J_per_mol_K": 517, "strongest_harmonic_infrared_bands_[cm⁻¹,km/mol]": [[1033, 424], [1248, 227], [1346, 210], [2982, 480], [3021, 271]], "atoms_Å": "Si 0.000 0.000 0.000; F 1.082 1.160 0.265; C 1.233 -1.509 1.934; N 0.664 -1.442 0.611; C 0.563 -2.716 -0.049; H 1.301 -0.512 2.372; H 2.245 -1.931 1.908; H 0.631 -2.134 2.608; H -0.075 -3.417 0.508; H 0.140 -2.594 -1.046; H 1.549 -3.187 -0.154; C 0.868 -0.129 -2.601; N -0.241 -0.073 -1.682; C -1.526 -0.254 -2.303; H 0.779 0.643 -3.375; H 1.810 0.035 -2.076; H 0.930 -1.102 -3.110; H -1.710 0.514 -3.065; H -2.319 -0.186 -1.558; H -1.608 -1.232 -2.798; C -1.977 1.771 0.700; N -1.417 0.449 0.828; C -2.244 -0.470 1.561; H -1.296 2.425 0.154; H -2.155 2.222 1.684; H -2.937 1.759 0.164; H -1.758 -1.443 1.633; H -3.223 -0.615 1.081; H -2.432 -0.108 2.580"}}, {"species": "HNMe2", "name": "dimethylamine", "formula": "C2H7N", "smiles": "CNC", "spin": "singlet"}], "run_times": ["search over shapes, conformers and spins, with the learned potential OrbMol-v2, 4 runs (2 to 37 atoms): 10 to 186 s each on 4 vCPUs (AMD EPYC).", "PBE0-D3(BJ) relaxations and vibrations, in the DFT code, 2 runs (29 to 37 atoms): 98 to 152 s each on 16 vCPUs (AMD EPYC).", "single points in four functionals, with PBE0's charges and bond orders, in the DFT code, 3 runs (29 to 39 atoms): 71 to 184 s each on 16 vCPUs (AMD EPYC).", "PBE0-D3(BJ) relaxations and vibrations, in the DFT code, 2 runs (2 to 10 atoms): 4 to 17 s each on 4 vCPUs (AMD EPYC).", "single points in four functionals, with PBE0's charges and bond orders, in the DFT code, 2 runs (2 to 10 atoms): 9 to 28 s each on 4 vCPUs (AMD EPYC).", "CCSD(T) in a triple-zeta basis, and MP2 in a quadruple-zeta one, in the DFT code (37 atoms): 59 s on one H200.", "CCSD(T) in a triple-zeta basis, and MP2 in a quadruple-zeta one, in the DFT code (2 atoms): 3 s on 4 vCPUs (AMD EPYC).", "CCSD(T) in a triple-zeta basis, and MP2 in a quadruple-zeta one, in the DFT code, 2 runs (29 to 39 atoms): 42 to 124 s each on one H100.", "CCSD(T) in a triple-zeta basis, and MP2 in a quadruple-zeta one, in the DFT code (10 atoms): 11 s on 8 vCPUs (AMD EPYC).", "search for the saddle point, with the learned potential OrbMol-v2 (39 atoms): 1,639 s on 4 vCPUs (AMD EPYC).", "PBE0-D3(BJ) saddle search and vibrations, in the DFT code (39 atoms): 186 s on 16 vCPUs (AMD EPYC)."]}